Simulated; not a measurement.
{"formula": "Ba(IO3)2·H2O", "space_group": "C2/c", "property": "the elastic constants, and the bulk, shear and Young's moduli", "method": {"name": "small strains, starting from the crystal as relaxed in BEEF-vdW", "program": "VASP 6.6.1", "run_in": "BEEF-vdW", "as_run": ["VASP strained the relaxed crystal, in BEEF-vdW."], "in_general": "The cell is strained slightly along each independent direction, its atoms are relaxed, and the elastic constants are read from the stresses, in the ground state's own method and magnetic order. The moduli are Hill's means for a dense polycrystal at 0 K. They say how a perfect crystal gives at first, and nothing of when it yields or breaks. Our DFT code, VASP or ABINIT gives the forces and stresses, and our own scripts fit the constants to them. Outside our DFT code they also relax the atoms, and they correct VASP's stress for its cutoff."}, "notes": ["VASP strained the relaxed crystal, in BEEF-vdW."], "caution": "Some of these results are doubtful; see the notes after them.", "structure": {"cell": {"a": 13.803, "b": 8.314, "c": 9.277, "beta": 132.13}, "sites": [["Ba", "4e", 0, 0.1494, 0.25], ["H", "8f", 0.0307, 0.2498, 0.8586], ["I", "8f", 0.1854, 0.4716, 0.6955], ["O", "4e", 0, 0.8184, 0.25], ["O", "8f", 0.0867, 0.3435, 0.0912], ["O", "8f", 0.1506, 0.0533, 0.6324], ["O", "8f", 0.1816, 0.4109, 0.5025]], "relaxed_in": "BEEF-vdW", "starting_structure": "a measured one from the Crystallography Open Database"}, "values": {"bulk_modulus_in_GPa": null, "shear_modulus_in_GPa": null, "Young's_modulus_in_GPa": null}, "notes_on_the_results": {"notes": ["Stiffness: a strain of about 1% moves atoms by up to 0.29 Å, too far for the stresses to be taken as linear in it, so there are no reliable elastic constants. The crystal is very soft along that motion, or unstable. Atoms of the site O1 move furthest, one of them roughly along [101], under the strain ε₅ = +1.5%, ε₆ = −1.5% (x along a and y in the plane of a and b).", "A linear fit to the stresses all the same gives, in GPa, C₁₁ = 31.8, C₁₂ = 12.3, C₁₃ = 14.0, C₂₂ = 33.5, C₂₃ = 19.2, C₃₃ = 68.0, C₄₄ = 11.6, C₅₅ = 8.9, C₆₆ = −6.0, C₁₅ = 1.1, C₂₅ = −2.7, C₃₅ = 2.8, C₄₆ = 6.3 (atoms relaxed under strains of about 1%, x along a and y in the plane of a and b). By those the crystal would be mechanically unstable. These numbers may be far off, and don't count as results."]}, "run_times": {"this_calculation": ["The learned potential PET-OMat, finite-difference Hessian to precondition DFT's relaxation, 8 runs (24 atoms): 9 to 14 s each on 4 vCPUs (Intel Xeon), summing to 99 s.", "VASP, BEEF-vdW relaxation in a fixed cell for the elastic constants, 8 runs (24 atoms, 60 k-points): from 6.5 min (4 steps) to 96 min (22 steps) on 32 vCPUs, summing to 5.4 h.", "Together these used 174 vCPU-hours."]}}